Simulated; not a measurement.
{"formula": "CuCr2S4", "space_group": "Pnma", "property": "magnetic ground state among collinear orders", "method": {"name": "r²SCAN", "program": "dft", "known_error": "On metals of V to Ni other than oxides and halides in our tests, it told rightly whether a magnet has a net moment or is an antiferromagnet in 82 of 96, made strong magnets' net moments 14% too large on average, and gave moments to 13 of 22 that have no magnetic order. Its competing phases and elements may have used any of our builds. Put on one zero, their energies agreed within 0.13 meV per atom in nine of ten, but about one magnetic run in fifty ended in another state."}, "notes": ["The moments are spins alone, and a site's is that within a sphere whose radius is about 0.4 of its atom's shortest bond.", "A label such as Cr1 counts that element's sites, in the structure's order.", "The polarisation is averaged over about 0.1 eV.", "Moments that are too large can reverse the polarisation's sign, as they do in iron.", "In our tests r²SCAN made most magnetic metals' net moments too large, a few by over half. A weak moment can be several times too large, and even a large one may not be real.", "Without a U, r²SCAN can turn an insulating sulfide or selenide with moments into a metal, as r²SCAN did GaV₄S₈ in our tests, though most such metals had no gap in HSE06 either."], "caution": "Some of these results are doubtful; see the notes after them.", "values": {"magnetic_order": "ferromagnetic", "kind_of_order_is_decided_in_this_method": true, "net_moment_μB_per_formula_unit": 5.0, "magnetisation_T": 0.49, "site_moments_μB": {"Cu": -0.22, "Cr1": 2.67, "Cr2": 2.7, "S1": -0.1, "S2": -0.19, "S3": -0.16}, "spin_polarisation_at_fermi_level_percent": 96, "list_of_orders": [{"order": "parallel spins", "energy_meV_per_magnetic_atom": 0}, {"order": "spins opposed in none of the Cr1–Cr1 pairs at 3.46 Å, none of the Cr1–Cr2 pairs at 3.59 Å, half at 4.39 Å and half of the Cr2–Cr2 pairs at 4.50 Å", "energy_meV_per_magnetic_atom": 41}, {"order": "spins opposed in half of the Cr1–Cr1 pairs at 3.46 Å, 1/4 of the Cr1–Cr2 pairs at 3.59 Å, 1/4 at 4.39 Å and half of the Cr2–Cr2 pairs at 4.50 Å", "energy_meV_per_magnetic_atom": 42}, {"order": "spins opposed in all of the Cr1–Cr1 pairs at 3.46 Å, half of the Cr1–Cr2 pairs at 3.59 Å, half at 4.39 Å and all of the Cr2–Cr2 pairs at 4.50 Å", "energy_meV_per_magnetic_atom": 57}]}, "measured": ["Measured on CuCr2S4 (spinel, Fd-3m): saturation moment per atom 0.714 μB (approximate value).", "Measured on CuCr2S4 (spinel, Fd-3m): saturation moment per atom 0.71 μB (approximate value).", "Measured on CuCr2S4 (Fd-3m): saturation moment per atom 0.6571 μB (polycrystal, 4.2 K, pendulum magnetometer).", "Measured on CuCr2S4 (spinel, Fd-3m): saturation moment per atom 0.654 μB (4 K).", "Measured on CuCr2S4 (normal spinel, Fd-3m): saturation moment per atom 0.654 μB."], "structure": {"cell": {"a": 12.001, "b": 6.916, "c": 5.718}, "sites": [["Cu", "4c", 0.0909, 0.25, 0.4144], ["Cr", "4a", 0, 0, 0], ["Cr", "4c", 0.2617, 0.25, 0.0028], ["S", "4c", 0.0888, 0.25, 0.7957], ["S", "4c", 0.421, 0.25, 0.2538], ["S", "8d", 0.1697, 0.5027, 0.231]], "relaxed_in": "r²SCAN", "starting_structure": "a calculated one from the Alexandria database"}, "ground_state": {"method": "r²SCAN", "program": "dft", "energy_above_hull_meV_per_atom": 103}, "notes_on_the_results": {"notes": ["By their coarse meshes of k-points, the list's energies can be several meV off.", "The crystal lies 103 meV per atom above another structure of this formula, a measured one (COD 9012141) in space group Fd-3m.", "This is the lowest state found from 17 collinear starts. The list's distances and energies, per Cr, are from rougher runs with fewer k-points, on the structure relaxed from parallel spins. With the two compared states relaxed and with the full k-points, the best other state (spins opposed in half of the Cr1–Cr1 pairs at 3.46 Å, 1/4 of Cr1–Cr2 at 3.59 Å, 1/4 at 4.39 Å and half of Cr2–Cr2 at 4.50 Å) lies 28 meV per Cr higher. The list leaves out further states, from +51 up.", "The best other state, which lay at +42 meV per Cr in the rougher runs, has relaxed into a structure that differs from the ground state's by a strain of up to 0.6% and shifts of up to 0.15 Å. A start with parallel spins that is relaxed from there reaches no clearly lower form.", "It isn't a half-metal: the minority spin has a gap of 1.38 eV, but the Fermi level lies 0.10 eV below it."]}}